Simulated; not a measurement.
{"material": "amorphous SiO₂/largely crystalline HfO₂ with an oxide layer of 75% Y and 25% Mo", "family": "dipole layers between amorphous silica and largely crystalline hafnia", "design": {"dopant": "Y", "codopant": "Mo", "share": 25}, "added_cations_1e14_per_cm2": {"Mo": 1.81, "Y": 5.44}, "method": "Learned potentials made this structure. NEP89 quenched the two films, and PET-MAD relaxed them, and then, with every mass set to 25 u, melted the middle of the stack at 5000 K, held it at 3200 K for 4.5 ps, cooled it to 1400 K in 9 ps and then to 100 K, and relaxed it. r²SCAN at 500 eV (PAW, Γ point, dipole correction) then relaxed it for up to 12 steps, towards 0.12 eV/Å. Atoms tagged 0 stayed where the potentials put them, and those tagged 2 moved as one body. The undoped stacks' and crystalline oxides' values were calculated beforehand in the DFT code, with the same PAW files. A threshold shift is the vacuum step of a blank, which is the same stack with a layer of HfO₂, less this stack's.", "check_against_measurements": "This method missed its check: for six elements, differences between mean shifts were 0.32 V off, where 0.25 was allowed and predicting no change gives 0.44. That supports a large change's direction, and not its size. The other quantities are unchecked. No measured shift was compared for Mo. Measured with Y alone, in other stacks: −0.14 V for 0.1 nm of its oxide, and −0.22 V for 0.7 nm (Zheng et al., IEEE Transactions on Electron Devices, 2022).", "limits": "There is no silicon channel, gate metal or fixed charge, and the layer was put at the interface by hand. The potentials have no explicit long-range electrostatics. PET-MAD's energies favour large dipoles more than r²SCAN's do, so it probably exaggerates differences between layers. The slab's free faces can set its gap. The melt's height is fixed by an assumed volume for each oxide, which the added thickness mostly repeats.", "note": "This is one small glass. Its step scatters from glass to glass by 0.6 to 1.2 V, depending on the layer, so only the mean of many is a prediction. A state's shares are as the DFT code divides it among the atoms, and another division would give other shares.", "zero_of_the_shifts": "The blank only adds HfO₂ to HfO₂, which should shift nothing, yet its vacuum step lies 0.26 ± 0.05 V from that of the stack with no layer, for an unknown cause. So the zero of these shifts is unsure by about that much, and those from the blank were mostly more negative than the measured ones.", "threshold_shift_of_all_cells_V": {"mean": -0.419, "standard_error": 0.08, "cells": 128, "mean_from_the_stack_with_no_layer": -0.154}, "r2SCAN": {"vacuum_step_hafnia_less_silica_eV": -1.549, "slab_gap_eV": 3.3, "highest_filled_state_shares": {"O": 0.95, "Si": 0.0, "Hf": 0.04, "Y": 0.0, "Mo": 0.0}, "lowest_empty_state_shares": {"O": 0.42, "Si": 0.0, "Hf": 0.01, "Y": 0.02, "Mo": 0.55}, "threshold_shift_V": -0.357, "largest_force_left_eV_per_angstrom": 0.88, "dopants": {"Mo": {"effective_coordination_number": 3.81, "oxygen_bond_angstrom": 1.77, "share_of_its_oxygens_on_Si": 0.12, "share_of_its_oxygens_on_Hf": 0.25}, "Y": {"effective_coordination_number": 5.9, "oxygen_bond_angstrom": 2.278, "share_of_its_oxygens_on_Si": 0.25, "share_of_its_oxygens_on_Hf": 0.71}}, "Si_O_Si_bridges": 44, "oxygens_on_one_Si": 8, "O_O_bonds": 0}, "structure_from_the_learned_potentials": {"cell_angstrom": [10.5, 10.5, 30.0], "elements": "O O O O O Si O Si O O O O Si O Si O Si O Si O O O O Si O Si Si Si O Si O O O Si O Si Si O Si Si O O Si O O Si O Si O O O O O O O Si Si O O O O Si O O O O O O Si O O Si O Hf O O O O Hf Hf O O Hf O O Hf O O Hf O Hf O O O O O Hf O Hf O O O O O O O Hf O O O Hf Hf Hf O O Hf O Hf Hf O O O Hf Hf Hf O O O O O O Hf Hf Hf O O Hf O O O O O O Hf O Y Y O O O Y O Y O O O O O Y O Mo O O O O Mo Y", "tags": "00010111010101100110000000010110111000000010110111001100010111111011110112222121121122112121222212112222122121122112121222111122211211121111121211111111111111111111111", "positions_angstrom": [[1.98, 3.914, 8.109], [7.871, 2.614, 8.227], [5.545, 5.747, 6.731], [5.29, 8.129, 10.649], [4.013, 0.08, 6.151], [2.654, 1.044, 12.362], [3.404, 4.366, 10.814], [2.165, 5.319, 11.279], [9.98, 6.447, 5.35], [9.903, 3.174, 13.434], [4.756, 4.007, 8.499], [6.472, 0.651, 11.602], [0.583, 4.335, 8.839], [7.358, 9.562, 9.833], [3.77, 7.574, 10.407], [0.914, 9.46, 9.089], [7.845, 2.907, 6.612], [1.479, 4.951, 12.75], [2.244, 10.223, 9.604], [8.814, 4.104, 6.091], [8.344, 1.584, 5.777], [6.611, 7.559, 8.408], [1.002, 4.284, 5.696], [5.262, 9.753, 6.767], [1.362, 9.98, 6.575], [8.335, 0.04, 6.299], [10.143, 5.045, 6.19], [1.683, 9.357, 14.467], [5.351, 8.254, 6.144], [6.943, 4.335, 11.48], [2.803, 6.805, 11.486], [2.798, 0.661, 8.403], [8.189, 3.768, 10.586], [7.843, 0.05, 11.025], [2.103, 10.461, 13.397], [9.176, 7.733, 5.988], [5.084, 4.227, 6.929], [10.095, 8.07, 7.285], [2.203, 3.553, 6.521], [0.196, 9.522, 7.64], [6.27, 3.27, 6.361], [4.989, 9.603, 8.354], [5.785, 1.665, 12.645], [9.394, 0.018, 7.554], [9.317, 4.994, 15.341], [4.534, 4.948, 9.77], [2.123, 1.965, 6.216], [1.005, 3.501, 13.376], [8.618, 9.815, 12.238], [4.211, 1.297, 12.545], [6.756, 10.362, 6.638], [8.835, 9.25, 5.37], [3.956, 6.404, 9.273], [2.09, 7.883, 14.096], [10.26, 2.956, 9.012], [2.582, 0.539, 6.804], [6.294, 7.138, 6.861], [3.053, 8.931, 10.047], [7.734, 7.048, 6.18], [1.921, 2.436, 12.701], [8.766, 1.213, 10.359], [9.841, 3.49, 15.094], [5.943, 5.184, 10.521], [1.033, 3.767, 15.029], [2.143, 0.683, 10.884], [10.331, 5.324, 7.792], [6.02, 3.156, 12.068], [0.948, 5.123, 10.217], [8.756, 2.622, 9.575], [6.408, 1.557, 14.11], [3.7, 4.014, 6.113], [6.054, 8.758, 9.342], [5.382, 2.403, 20.926], [1.847, 7.402, 23.123], [5.345, 0.719, 24.651], [0.097, 1.033, 22.824], [5.344, 3.526, 24.588], [5.212, 4.888, 20.627], [8.848, 2.152, 23.118], [7.133, 9.11, 20.523], [8.9, 10.241, 20.816], [1.845, 0.72, 24.646], [5.39, 6.436, 19.395], [8.788, 7.664, 20.896], [5.348, 8.779, 24.597], [5.348, 7.403, 23.127], [0.134, 2.384, 19.06], [8.788, 7.416, 17.211], [3.598, 10.068, 24.222], [1.824, 7.716, 20.974], [0.099, 10.07, 24.22], [6.893, 7.77, 19.004], [3.596, 1.034, 22.83], [8.847, 5.967, 24.648], [5.342, 5.966, 24.65], [7.101, 8.811, 22.645], [3.585, 3.624, 20.575], [0.097, 6.286, 22.828], [1.836, 1.134, 19.339], [7.082, 5.253, 18.918], [1.845, 5.966, 24.644], [3.596, 6.286, 22.828], [1.843, 3.526, 24.583], [7.096, 6.287, 22.835], [1.852, 10.233, 20.771], [3.59, 3.556, 22.633], [0.094, 4.815, 24.213], [5.355, 10.108, 20.492], [0.096, 8.806, 22.642], [8.836, 2.424, 20.976], [0.096, 3.894, 20.426], [3.593, 4.816, 24.214], [5.346, 2.152, 23.121], [7.303, 2.39, 18.905], [8.819, 4.926, 20.726], [7.098, 10.069, 24.226], [4.793, 8.015, 16.723], [1.846, 2.151, 23.115], [8.827, 6.422, 19.152], [1.85, 8.777, 24.592], [8.846, 3.528, 24.587], [0.092, 3.557, 22.63], [7.879, 6.085, 14.412], [8.759, 9.076, 14.056], [0.145, 9.049, 20.592], [6.389, 5.403, 15.74], [7.095, 3.56, 22.635], [7.097, 1.037, 22.837], [8.848, 8.778, 24.6], [7.176, 7.938, 14.668], [5.382, 7.649, 21.049], [7.095, 4.817, 24.219], [7.124, 3.779, 20.441], [3.569, 9.0, 20.476], [0.052, 7.804, 19.057], [8.852, 0.72, 24.648], [8.926, 1.164, 19.374], [2.002, 4.829, 20.327], [1.856, 2.365, 21.013], [2.239, 9.793, 16.023], [10.395, 5.19, 18.822], [3.606, 8.81, 22.641], [0.129, 10.398, 18.766], [8.848, 7.406, 23.128], [7.461, 5.265, 12.697], [5.305, 1.175, 18.987], [7.205, 1.517, 16.012], [3.418, 2.437, 18.953], [3.336, 10.29, 18.663], [4.262, 5.272, 17.961], [0.948, 6.267, 14.859], [7.497, 10.29, 18.666], [1.78, 6.445, 18.826], [3.71, 4.596, 15.283], [9.545, 7.201, 13.958], [4.492, 9.658, 14.653], [5.464, 2.887, 16.769], [5.477, 0.148, 16.887], [7.056, 8.636, 16.942], [3.698, 7.551, 19.107], [4.113, 9.566, 16.286], [8.274, 10.066, 15.802], [1.266, 7.111, 16.758], [0.103, 9.503, 14.825], [9.167, 2.402, 15.993], [4.96, 4.555, 16.439], [10.482, 8.842, 17.091]]}, "structure_after_r2SCAN": {"cell_angstrom": [10.5, 10.5, 30.0], "elements": "O O O O O Si O Si O O O O Si O Si O Si O Si O O O O Si O Si Si Si O Si O O O Si O Si Si O Si Si O O Si O O Si O Si O O O O O O O Si Si O O O O Si O O O O O O Si O O Si O Hf O O O O Hf Hf O O Hf O O Hf O O Hf O Hf O O O O O Hf O Hf O O O O O O O Hf O O O Hf Hf Hf O O Hf O Hf Hf O O O Hf Hf Hf O O O O O O Hf Hf Hf O O Hf O O O O O O Hf O Y Y O O O Y O Y O O O O O Y O Mo O O O O Mo Y", "tags": "00010111010101100110000000010110111000000010110111001100010111111011110112222121121122112121222212112222122121122112121222111122211211121111121211111111111111111111111", "positions_angstrom": [[1.98, 3.914, 8.109], [7.871, 2.614, 8.227], [5.545, 5.747, 6.731], [5.312, 8.199, 10.678], [4.013, 0.08, 6.151], [2.765, 1.098, 12.369], [3.361, 4.303, 10.786], [2.17, 5.304, 11.229], [9.98, 6.447, 5.35], [9.891, 3.102, 13.043], [4.756, 4.007, 8.499], [6.419, 0.844, 11.253], [0.583, 4.335, 8.839], [7.372, 9.591, 9.671], [3.845, 7.51, 10.412], [0.914, 9.46, 9.089], [7.845, 2.907, 6.612], [1.394, 4.938, 12.645], [2.32, 10.115, 9.559], [8.814, 4.104, 6.091], [8.344, 1.584, 5.777], [6.611, 7.559, 8.408], [1.002, 4.284, 5.696], [5.262, 9.753, 6.767], [1.362, 9.98, 6.575], [8.335, 0.04, 6.299], [10.143, 5.045, 6.19], [1.178, 9.711, 14.33], [5.351, 8.254, 6.144], [7.051, 4.251, 11.73], [2.867, 6.762, 11.509], [2.798, 0.661, 8.403], [8.187, 3.688, 10.681], [7.808, 0.087, 10.852], [1.933, 10.879, 13.532], [9.176, 7.733, 5.988], [5.084, 4.227, 6.929], [10.095, 8.07, 7.285], [2.203, 3.553, 6.521], [0.196, 9.522, 7.64], [6.27, 3.27, 6.361], [4.989, 9.603, 8.354], [5.943, 1.479, 12.643], [9.394, 0.018, 7.554], [9.404, 5.007, 14.9], [4.591, 4.833, 9.847], [2.123, 1.965, 6.216], [0.997, 3.4, 13.164], [8.401, 9.78, 12.099], [4.324, 1.302, 12.725], [6.756, 10.362, 6.638], [8.835, 9.25, 5.37], [4.141, 6.32, 9.356], [1.493, 8.252, 13.813], [10.26, 2.956, 9.012], [2.582, 0.539, 6.804], [6.294, 7.138, 6.861], [3.042, 8.709, 9.781], [7.734, 7.048, 6.18], [2.044, 2.568, 12.326], [8.851, 1.176, 10.275], [9.707, 3.438, 14.685], [5.905, 4.881, 10.757], [0.915, 3.461, 14.82], [2.438, 0.42, 10.945], [10.331, 5.324, 7.792], [6.368, 3.047, 12.615], [0.954, 5.188, 10.166], [8.758, 2.626, 9.582], [6.712, 0.745, 13.881], [3.7, 4.014, 6.113], [6.05, 8.764, 9.318], [4.914, 1.895, 20.594], [1.329, 6.852, 22.769], [4.826, 0.169, 24.296], [-0.422, 0.483, 22.47], [4.825, 2.976, 24.234], [4.676, 4.347, 20.165], [8.329, 1.602, 22.764], [6.59, 8.53, 20.239], [8.411, 9.682, 20.496], [1.326, 0.17, 24.292], [4.892, 5.924, 18.973], [8.279, 7.104, 20.548], [4.83, 8.229, 24.243], [4.83, 6.853, 22.773], [-0.389, 1.855, 18.699], [8.157, 6.88, 16.722], [3.079, 9.518, 23.868], [1.256, 7.162, 20.6], [-0.42, 9.52, 23.866], [6.423, 7.253, 18.645], [3.078, 0.484, 22.476], [8.329, 5.417, 24.294], [4.824, 5.416, 24.296], [6.582, 8.261, 22.291], [3.06, 3.093, 20.219], [-0.422, 5.736, 22.474], [1.328, 0.612, 18.955], [6.59, 4.715, 18.535], [1.327, 5.416, 24.29], [3.078, 5.736, 22.474], [1.325, 2.976, 24.229], [6.578, 5.737, 22.481], [1.343, 9.683, 20.367], [3.072, 3.006, 22.279], [-0.424, 4.265, 23.859], [4.786, 9.535, 20.322], [-0.422, 8.256, 22.288], [8.27, 1.87, 20.587], [-0.41, 3.364, 20.044], [3.074, 4.266, 23.86], [4.827, 1.602, 22.767], [6.821, 1.907, 18.39], [8.304, 4.386, 20.349], [6.58, 9.519, 23.872], [4.303, 7.881, 16.616], [1.327, 1.601, 22.76], [8.299, 5.896, 18.769], [1.332, 8.227, 24.238], [8.327, 2.978, 24.233], [-0.427, 3.007, 22.276], [7.822, 6.297, 14.579], [8.251, 9.491, 14.032], [-0.386, 8.498, 20.215], [5.976, 5.613, 15.489], [6.576, 3.01, 22.281], [6.578, 0.487, 22.483], [8.33, 8.228, 24.246], [6.84, 8.108, 14.498], [4.902, 7.059, 20.687], [6.576, 4.267, 23.865], [6.612, 3.258, 20.046], [3.044, 8.436, 20.161], [-0.562, 7.311, 18.614], [8.333, 0.17, 24.294], [8.409, 0.583, 19.041], [1.49, 4.29, 19.933], [1.335, 1.816, 20.642], [1.724, 9.788, 15.943], [9.874, 4.68, 18.454], [3.087, 8.26, 22.286], [-0.41, 9.874, 18.443], [8.33, 6.856, 22.774], [7.528, 5.356, 12.806], [4.822, 0.58, 18.828], [6.866, 1.528, 15.949], [2.943, 1.898, 18.614], [2.93, 9.779, 18.345], [3.86, 4.857, 17.417], [0.891, 6.33, 14.434], [6.788, 9.814, 18.587], [1.221, 5.969, 18.459], [3.284, 5.02, 14.648], [9.342, 7.634, 14.386], [3.934, 9.42, 14.495], [5.068, 2.94, 15.596], [4.999, 0.07, 16.599], [6.53, 8.435, 16.724], [3.162, 6.981, 18.814], [3.609, 9.425, 16.147], [7.963, 10.024, 16.102], [0.986, 6.868, 16.457], [-0.363, 10.074, 14.607], [8.704, 2.503, 15.469], [4.522, 4.608, 15.753], [9.969, 8.414, 16.634]]}, "run_times": ["melt and quench of 2 cells with the learned potential PET-MAD, 64 runs (167 atoms): 3,238 to 5,527 s each on 4 vCPUs (AMD EPYC, Intel Xeon).", "r²SCAN relaxation, 128 runs (167 atoms): 131 to 953 s each on 16 vCPUs (AMD EPYC, Intel Xeon).", "HSE06 single point, 4 runs (167 atoms): 482 to 805 s each on 16 vCPUs (AMD EPYC, Intel Xeon)."]}